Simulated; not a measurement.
{"formula": "BaRuIrSi2", "space_group": "I-4m2", "property": "electric field gradients and quadrupole couplings", "method": {"name": "r²SCAN", "program": "dft", "known_error": "These runs use's own PAW data, which differ from the ground state's."}, "notes": ["The gradients are for atoms at rest. Vzz is the tensor's principal value of largest size. A coupling is the size of eQVzz/h, for the isotope's tabulated quadrupole moment Q (Stone, IAEA, INDC(NDS)-0833, 2021).", "Spin–orbit coupling is left out, which can move the gradients at and beside Ir. In our tests it moved some heavy elements' by next to nothing, and Bi's in Bi₂Se₃ by over half."], "caution": "Some of these results are doubtful; see the notes after them.", "structure": {"cell": {"a": 4.206, "c": 11.516}, "sites": [["Ba", "2a", 0, 0, 0], ["Ru", "2c", 0, 0.5, 0.25], ["Ir", "2d", 0, 0.5, 0.75], ["Si", "4e", 0, 0, 0.3431]], "relaxed_in": "r²SCAN", "starting_structure": "a calculated one from the Alexandria database"}, "values": {"sites": {"Ba": {"Vzz_1e21_V_per_m2": -15.4, "asymmetry": 0.0, "isotope": "137Ba", "quadrupole_coupling_size_MHz": 87.9, "highest_NQR_line_MHz": 43.9}, "Ru": {"Vzz_1e21_V_per_m2": 4.75, "asymmetry": 0.0, "isotope": "101Ru", "quadrupole_coupling_size_MHz": 52.8, "highest_NQR_line_MHz": 15.8}, "Ir": {"Vzz_1e21_V_per_m2": 21.8, "asymmetry": 0.0, "Vzz_axis": "along c", "isotope": "191Ir", "quadrupole_coupling_size_MHz": 431, "highest_NQR_line_MHz": 215}, "Si": {"Vzz_1e21_V_per_m2": 3.08, "asymmetry": 0.22}}}, "ground_state": {"method": "r²SCAN", "program": "dft", "energy_above_hull_meV_per_atom": 19, "magnetic_order": "none"}, "notes_on_the_results": {"notes": ["By Löwdin's projections in the DFT code, Ir's d orbitals hold 8.11 electrons, and dxy + dx²−y² − (dxz + dyz)/2 − dz² is −0.23, with z along the axis of Vzz. These counts move charge from anions to cations, so they compare only between sites with like neighbours, and to about 0.03 electron. A positive imbalance makes Vzz more positive, but uneven p orbitals, which aren't counted, often outweigh it.", "The gradient at Ir is less sure than the known error says.", "At Ba, Ru and Si, a coarser mesh of k-points may change the gradient by up to a quarter, or by 0.04 × 10²¹ V/m² where it is small."]}, "run_times": {"this_property": ["r²SCAN single point with electric field gradients (5 atoms, 4,000 k-points): 62 s on 4 vCPUs (Intel Xeon).", "r²SCAN single point with electric field gradients on a coarser k-mesh as a check (5 atoms, 1,944 k-points): 11 s on 4 vCPUs (AMD EPYC).", "r²SCAN single point (5 atoms, 864 k-points): 15 s on 4 vCPUs (AMD EPYC).", "Together these used 5.9 vCPU-minutes."]}}